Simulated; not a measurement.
{"formula": "TaAlB4", "space_group": "P6/mmm", "property": "orbital make-up of the electronic states", "method": {"name": "r²SCAN, with Löwdin's projections of the states", "program": "our DFT code", "known_error": "In our tests on 61 crystals, our DFT code and VASP agreed within 0.05 eV on a centre and 1 point on a share nine times in ten, but another choice of orbitals often changes a share by 10 to 60% of itself, and typically moves a centre by 0.1 eV, or by 0.3 for an early metal's d and 0.7 for a metal's p."}, "notes": ["Our DFT code projects the states on free atoms' orbitals, made orthogonal by Löwdin's method, and our own script averages over energy, so counts and shares are approximate.", "A shell's centre is the mean energy of the middle 80% of its filled states, over all its element's atoms, and its marks are the means around their 10% and 90% points. Its count includes its share of the bonds, so a formally empty shell has one too.", "Energies are from the Fermi level, and states are counted down to −17 eV. A shell may have gaps between its marks, so its centre is a mean and needn't be a level. Weight in a distant band can pull a mark far out, and the centre too.", "Densities of states are of both spins, and are converged to about 5%, except beside narrow peaks and in dips. Those at the Fermi level are averaged over about 0.1 eV, so beside a steep edge they take in its tail.", "The rest of the states lies in shells that aren't named, such as most elements' outer s, or in no orbital, as between the atoms. Most metals' empty p shells aren't projected on, so their neighbours' counts and shares take in part of that weight.", "These states are calculated without spin–orbit coupling, which would split Ta 5d."], "values": {"filled_shells": {"Ta 5d": {"electrons_per_atom": 3.9, "centre_eV": -4.37, "lower_mark_eV": -9.7, "upper_mark_eV": -1.1}, "Al 3p": {"electrons_per_atom": 1.4, "centre_eV": -9.01, "lower_mark_eV": -14.5, "upper_mark_eV": -3.4}, "B 2p": {"electrons_per_atom": 2.7, "centre_eV": -6.26, "lower_mark_eV": -11.5, "upper_mark_eV": -2.6}}, "states_at_the_fermi_level_per_eV_per_atom": 0.12, "mean_states_per_eV_per_atom_in_ranges_from_the_fermi_level": {"−1.5 to 0 eV": 0.13, "−0.3 to 0 eV": 0.099, "0 to 0.3 eV": 0.13, "0 to 1.5 eV": 0.22}, "shares_at_the_fermi_level_percent": {"Ta 5d": 54, "B 2p": 28, "Al 3p": 3, "the rest": 15}, "states_at_the_fermi_level_per_eV_per_atom_of_its_element": {"Ta 5d": 0.37, "Al 3p": 0.021, "B 2p": 0.048}}, "structure": {"cell": {"a": 2.991, "c": 6.818}, "sites": [["Ta", "1a", 0, 0, 0], ["Al", "1b", 0, 0, 0.5], ["B", "4h", "1/3", "2/3", 0.2606]], "relaxed_in": "r²SCAN", "starting_structure": "a calculated one, made by putting other elements into a structure from the Materials Project or the Crystallography Open Database and relaxing it with the learned potential PET-OMat"}, "ground_state": {"method": "r²SCAN", "program": "our DFT code", "energy_above_hull_meV_per_atom": 46, "magnetic_order": "none"}, "notes_on_the_results": {"notes": ["Within 1.5 eV of the Fermi level the density of states, per eV and atom and averaged over about 0.1 eV, is highest (0.32) at +1.10 eV. Within 1.5 eV of the Fermi level it is lowest (0.058) at −0.45 eV."]}, "run_times": {"this_property": ["Our DFT code, r²SCAN single point with density of states (6 atoms, 980 k-points, 6,250-point k-mesh for the density of states): 10 s on 4 vCPUs (AMD EPYC)."]}}